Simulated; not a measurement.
{"formula": "Y2NiIr4P3", "space_group": "P-4m2", "property": "electric field gradients and quadrupole couplings", "method": {"name": "r²SCAN", "program": "our DFT code", "known_error": "These runs use our DFT code's usual PAW data, as the ground state did."}, "notes": ["The gradients are for atoms at rest. Vzz is the tensor's principal value of largest size. A coupling is the size of eQVzz/h, for the isotope's tabulated quadrupole moment Q (Stone, IAEA, INDC(NDS)-0833, 2021). A site's number counts its element's sites in the structure's order.", "Spin–orbit coupling is left out, which can move the gradients at and beside Ir. In our tests it moved some heavy elements' by next to nothing, and Bi's in Bi₂Se₃ by over half.", "The gradients are those of the magnetic state, whose order, uneven filling of the orbitals or slight distortion can give a site a gradient or an asymmetry that the structure's symmetry forbids. Where it makes a site's atoms differ, the largest is given. An NQR line leaves out the hyperfine field of that order, which would split it."], "caution": "Some of these results are doubtful; see the notes after them.", "structure": {"cell": {"a": 4.041, "c": 9.731}, "sites": [["Y", "2g", 0, 0.5, 0.2432], ["Ni", "1a", 0, 0, 0], ["Ir", "1c", 0.5, 0.5, 0.5], ["Ir", "1d", 0, 0, 0.5], ["Ir", "2g", 0, 0.5, 0.8705], ["P", "1b", 0.5, 0.5, 0], ["P", "2g", 0, 0.5, 0.6391]], "relaxed_in": "r²SCAN", "starting_structure": "a calculated one from the Alexandria database"}, "values": {"sites": {"Y": {"Vzz_1e21_V_per_m2": -2.38, "asymmetry": 0.39}, "Ni": {"Vzz_1e21_V_per_m2": -2.62, "asymmetry": 0.0, "isotope": "61Ni", "quadrupole_coupling_size_MHz": 10.2, "highest_NQR_line_MHz": 5.12}, "Ir1": {"Vzz_1e21_V_per_m2": -10.3, "asymmetry": 0.0, "Vzz_axis": "along c", "isotope": "191Ir", "quadrupole_coupling_size_MHz": 203, "highest_NQR_line_MHz": 102}, "Ir2": {"Vzz_1e21_V_per_m2": -5.95, "asymmetry": 0.0, "Vzz_axis": "along c", "isotope": "191Ir", "quadrupole_coupling_size_MHz": 117, "highest_NQR_line_MHz": 58.7}, "Ir3": {"Vzz_1e21_V_per_m2": 18.4, "asymmetry": 0.57, "Vzz_axis": "at right angles to c", "isotope": "191Ir", "quadrupole_coupling_size_MHz": 364, "highest_NQR_line_MHz": 192}, "P1": {"Vzz_1e21_V_per_m2": 1.38, "asymmetry": 0.0}, "P2": {"Vzz_1e21_V_per_m2": -3.37, "asymmetry": 0.19}}}, "ground_state": {"method": "r²SCAN", "program": "our DFT code", "energy_above_hull_meV_per_atom": 39, "magnetic_order": "antiferromagnetic", "kind_of_order_is_decided_in_this_method": false}, "notes_on_the_results": {"notes": ["By Löwdin's projections in our DFT code, Ir1's d orbitals hold 8.08 electrons, and dxy + dx²−y² − (dxz + dyz)/2 − dz² is −0.20, with z along the axis of Vzz; Ir2's d orbitals hold 8.08 electrons, and dxy + dx²−y² − (dxz + dyz)/2 − dz² is −0.17, with z along the axis of Vzz; Ir3's d orbitals hold 8.10 electrons, and dxy + dx²−y² − (dxz + dyz)/2 − dz² is −0.07, with z along the axis of Vzz. These counts move charge from anions to cations, so they compare only between sites with like neighbours, and to about 0.03 electron. A positive imbalance makes Vzz more positive, but uneven p orbitals, which aren't counted, often outweigh it.", "The gradient at Ir1, Ir2 and Ir3 is less sure than the known error says.", "The gradient at Ni is less sure than the known error says. In our repeats of gradients over 0.3 × 10²¹ V/m² that passed our other checks, our DFT code's and VASP's sizes differed by over a quarter at 17 of 48 sites of Ni, against 4% of the sites of most other elements.", "At Y, Ni, P1 and P2, a coarser mesh of k-points may change the gradient by up to a quarter, or by 0.04 × 10²¹ V/m² where it is small.", "The remaining notes are on the crystal's structure and ground state.", "The magnetic order is undecided, since the lowest states are too close to rank with confidence. DFT often gives a metal weak moments that the real one lacks, so this one's may not be real.", "We don't give the band gap with spin–orbit coupling, which is in doubt."]}, "run_times": {"this_property": ["Our DFT code, r²SCAN single point with electric field gradients (20 atoms, 576 k-points, spin-polarised): 7.6 min on 16 vCPUs (Intel Xeon).", "Our DFT code, r²SCAN single point with electric field gradients on a coarser k-mesh as a check (20 atoms, 288 k-points, spin-polarised): 7.0 min on 4 vCPUs (Intel Xeon).", "Our DFT code, r²SCAN single point (20 atoms, 288 k-points, spin-polarised): 48 s on 16 vCPUs (AMD EPYC).", "Together these used 2.7 vCPU-hours."]}}